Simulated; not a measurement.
{"material": "A free film of polar orthorhombic (Pca2₁) HfO2 with (010) faces, 6 layers of cations thick, at its crystal's own lattice, with 1 × (HCl taken up) on each face of the cell", "series": ["A free film of polar orthorhombic (Pca2₁) HfO2 with (010) faces, 6 layers of cations thick, at its crystal's own lattice, with both faces ended alike. What changes is the ending.", "A free film of HfO2 with faces that come from the fluorite cube's {100}, 6 layers of cations thick, at its crystal's own lattice, with 1 × (HCl taken up) on each face of the cell. What changes is the phase and its face.", "A free film of a compound in the phase polar orthorhombic (Pca2₁) with (010) faces, 6 layers of cations thick, at its crystal's own lattice, with 1 × (HCl taken up) on each face of the cell. What changes is the compound.", "A free film of polar orthorhombic (Pca2₁) HfO2 with (010) faces, 6 layers of cations thick, at its crystal's own lattice, with n × (HCl taken up) on each face of the cell. What changes is the number n."], "method": "Plane-wave PAW DFT in VASP 6.6.1, with static nuclei and a 600 eV cutoff, on a neutral periodic film of Hf12O24Cl2H2 with 14 Å of vacuum and a dipole correction. It was cut from the crystal's r²SCAN+rVV10 structure (indexed on a cell of 5.225, 5.015 and 5.038 Å at 90.0°, 90.0° and 90.0°), with a face of 5.038 × 5.225 Å at 90.0°. Energies are on a 2×2 k-mesh that is shifted off Γ. Levels are on a 2×2 one with Γ, which can miss a band's edge, and so are HSE06's energies, as differences from r²SCAN+rVV10's. One-shot HSE06 is HSE06's energy and levels on r²SCAN+rVV10's orbitals, without self-consistency. There is no vibrational energy, substrate or electrode. The learned potential PET-MAD, with an electrostatic term of ours, relaxed 894 arrangements of a face on 3 cuts of the crystal, with the inside held, and then 78 whole films. It also relaxed 2 starts made from the forms that like films take at another thickness or strain, in a smaller cell or in a like compound. With steps from PET-MAD, r²SCAN+rVV10 relaxed 6 structures, and this is the lowest that keeps the phase. The others ended +0.00, +0.03, +0.03, +0.04 and +0.04 eV from it. No larger cell was searched, and no other phase unless this film or a like one fell into it. Every atom was free, with no symmetry. The other functionals' values are single points on that structure and on its crystal's. By our own marks, a film keeps its phase if at most a twentieth of its middle layers' bonds break, as few are new, and as vectors they lie within 0.35 Å of the crystal's on average. A bond that moves by over 1.2 Å counts as broken.", "known_errors": ["We have no measured energy for this sort of ending.", "The crystals' ionisation energies in HSE06, one-shot or self-consistent, against 9 from photoemission on oxides and GaN: 7% off on average (our mark is 10%), and 3 are too large in size; the changes between them are 71% off (mark 50%), and 24 of 27 go the right way. This missed our marks.", "A search with twice the effort, from another seed, found a lower form, by over 0.02 J/m², in 3 of 34 films with an ending or moved ions that keep their phase. The largest gain was 0.09 J/m², or 8% of their mean surface energy.", "The records give the forms so found, but a film with no such start may have missed as much.", "With hydrogen on the faces, the levels depend on which of several nearly tied arrangements is lowest. In 33 of our first 94 watered films with several forms, those within 0.1 eV of each other differed by over 0.5 eV in the vacuum's step, and by up to 1.9 eV, or 30% of an ionisation energy.", "In PBEsol, Quantum ESPRESSO's energies for each area differ from VASP's by 1.1% on average, in 82 of our bare films.", "On average over the 348 of our bare HfO2 films that had both, one-shot HSE06 differs from self-consistent HSE06 by 0.3% in the energy for each area, +0.05 eV (+0.6%) in the ionisation energy and +0.13 eV (+2.5%) in the gap.", "Another code, our DFT code, with its own PAW files, puts the polar, antipolar and tetragonal crystals' r²SCAN+rVV10 energies over the monoclinic's within 2.1 meV per cation of VASP's, and within 3.5%."], "doubts": ["It was cut through a plane of cations, which left at least one face grooved or stepped, with its outer plane only partly filled. Its layers here are equal groups of cations in order of their heights as cut, and one may span two planes.", "Some of these results are doubtful; see the notes after them."], "thickness_at_the_crystal's_density_nm": 1.5, "r²SCAN+rVV10_phase": "Of the 53 bonds that its middle has as cut, it has broken 0, and it has made 0 new. As vectors they lie 0.02 Å from the crystal's. The coordination there is 6.8. So it keeps its phase.", "energies": {"about": "The film's energy over that of its crystal and the gases, for the area of its two faces, so it's their mean. The cell takes up 2 HCl, as free molecules at 0 K.", "surface_energy_J_per_m2": {"r²SCAN+rVV10": 0.945, "r²SCAN": 0.757, "PBEsol": 0.671, "LDA": 0.737, "one-shot HSE06": 0.633, "HSE06": 0.624, "spread_as_percent_of_the_main_value": 34}, "the_compound's_usual_phase": "monoclinic (P2₁/c)", "the_film's_energy_over_that_phase's_crystal_and_the_gases_meV_per_cation": {"r²SCAN+rVV10": 303.5, "r²SCAN": 269.0, "PBEsol": 243.6, "LDA": 250.4, "one-shot HSE06": 245.2, "HSE06": 243.2}, "its_own_crystal's_part_of_that_meV_per_cation": {"r²SCAN+rVV10": 44.8, "r²SCAN": 61.7, "PBEsol": 60.0, "LDA": 48.6, "one-shot HSE06": 71.9, "HSE06": 72.4}, "coverage": "3.80 × (HCl taken up) per nm²", "energy_of_the_change_from_the_bare_film_eV": {"for": "each (HCl taken up)", "r²SCAN+rVV10": -2.276, "r²SCAN": -2.174, "PBEsol": -2.045, "LDA": -2.29, "one-shot HSE06": -2.137, "HSE06": -2.143, "methods_agree_on_the_sign": "yes"}}, "r²SCAN+rVV10_stress": {"about": "The film's stress beyond its crystal's, as the mean of its two faces. It's positive where a face would shrink, and x is along the cell's first axis.", "surface_stress_N_per_m": {"xx": -3.18, "yy": -0.64, "xy": -0.81}}, "r²SCAN+rVV10_polarisation": {"cations'_mean_shift_against_the_anions_along_x_y_and_the_normal_A": {"in_the_crystal": [-0.287, 0.0, 0.0], "in_the_film's_middle": [-0.287, 0.0, 0.001]}, "about_that_shift": "The film's is the crystal's, plus the mean change in each middle cation's offset from the centre of the 8 anions that are its nearest in the unstrained crystal.", "that_shift_in_the_middle_along_the_crystal's_as_percent_of_it": 100}, "levels_eV": {"the_top's_vacuum_over_the_bottom's": {"r²SCAN+rVV10": 0.98, "r²SCAN": 0.99, "PBEsol": 0.89, "LDA": 0.89, "HSE06": 1.05}, "about_the_edges": "Against the vacuum beside each face. The film's own edges are its last filled and first empty levels, wherever in the film they lie. The crystal's edges are those of the bulk, placed by the mean potential at the middle layers' cations, so they leave out surface states and confinement.", "the_film's_own_edges": {"r²SCAN+rVV10": {"top": {"ionisation_energy": 8.48, "electron_affinity": 3.81}, "bottom": {"ionisation_energy": 7.49, "electron_affinity": 2.83}, "gap": 4.67}, "one-shot HSE06": {"top": {"ionisation_energy": 9.22, "electron_affinity": 3.31}, "bottom": {"ionisation_energy": 8.24, "electron_affinity": 2.33}, "gap": 5.91}, "HSE06": {"top": {"ionisation_energy": 9.23, "electron_affinity": 3.44}, "bottom": {"ionisation_energy": 8.19, "electron_affinity": 2.4}, "gap": 5.79}}, "the_crystal's_edges": {"r²SCAN+rVV10": {"top": {"ionisation_energy": 8.7, "electron_affinity": 3.7}, "bottom": {"ionisation_energy": 7.72, "electron_affinity": 2.71}, "gap": 5.01}, "one-shot HSE06": {"top": {"ionisation_energy": 9.46, "electron_affinity": 3.18}, "bottom": {"ionisation_energy": 8.47, "electron_affinity": 2.2}, "gap": 6.27}, "HSE06": {"top": {"ionisation_energy": 9.49, "electron_affinity": 3.31}, "bottom": {"ionisation_energy": 8.44, "electron_affinity": 2.26}, "gap": 6.18}}, "change_in_the_crystal's_ionisation_energy_from_the_bare_film_as_the_faces'_mean": {"r²SCAN+rVV10": 0.36, "one-shot HSE06": 0.36, "HSE06": 0.37, "methods_agree_on_the_sign": "yes"}}, "r²SCAN+rVV10_structure": {"about": "Coordinations are Hoppe's effective ones, with their weighted bond lengths. An anion's charge is Bader's, with its hydrogens'. A face's anions are those down to 1.2 Å under its outer layer of cations.", "space_group_within_0.05_A": "P1", "its_cut_leaves_two_like_faces": false, "the_crystal": {"coordination": 6.8, "bond_A": 2.131, "bader_charge_e": 2.66, "anions": ["4 O on 3 cations at 2.10 Å, -1.32 e", "4 O on 4 cations at 2.17 Å, -1.34 e"]}, "layers_of_cations_from_the_top": {"coordination": [5.8, 6.8, 6.8, 6.8, 6.8, 5.7], "bond_A": [2.108, 2.134, 2.131, 2.129, 2.134, 2.106], "bader_charge_e": [2.57, 2.66, 2.66, 2.66, 2.67, 2.57]}, "each_face's_anions_and_any_foreign_ones_inside": {"top": ["1 Cl on 1 cation at 2.34 Å, -0.64 e", "1 O on 2 cations at 1.99 Å, -1.24 e", "2 O on 3 cations at 2.06 Å, -1.28 e", "1 OH on 2 cations at 2.12 Å, -0.66 e"], "bottom": ["1 Cl on 1 cation at 2.35 Å, -0.66 e", "3 O on 3 cations at 2.08 Å, -1.27 e", "1 OH on 3 cations at 2.24 Å, -0.68 e"]}, "cell_A": [[5.038, 0.0, 0.0], [0.0, 5.225, 0.0], [0.0, 0.0, 32.9]], "fractional_positions": {"Cl": "0.3215 0.9034 0.7869; 0.7815 0.3322 0.2131", "Hf": "0.3247 0.9957 0.7174; 0.2327 0.5439 0.6492; 0.7325 0.9755 0.6475; 0.2350 0.0401 0.5771; 0.7349 0.4730 0.5771; 0.2343 0.5374 0.4955; 0.7352 0.9721 0.4955; 0.2357 0.0366 0.4249; 0.7340 0.4728 0.4244; 0.2321 0.5296 0.3436; 0.7444 0.9775 0.3429; 0.7432 0.4582 0.2815", "H": "0.9258 0.3199 0.7057; 0.3483 0.8717 0.2849", "O": "0.1214 0.3337 0.7023; 0.6239 0.1895 0.6961; 0.5165 0.7171 0.6839; 0.0416 0.8399 0.6813; 0.9860 0.2419 0.6192; 0.4821 0.2767 0.6182; 0.9855 0.7411 0.6066; 0.4831 0.7662 0.6065; 0.5994 0.1350 0.5476; 0.0973 0.3727 0.5472; 0.0989 0.8738 0.5253; 0.5983 0.6361 0.5251; 0.4849 0.2694 0.4664; 0.9839 0.2408 0.4663; 0.9847 0.7401 0.4540; 0.4854 0.7681 0.4536; 0.1008 0.3744 0.3957; 0.6037 0.1352 0.3953; 0.1025 0.8735 0.3733; 0.6029 0.6356 0.3712; 0.9855 0.2489 0.3149; 0.4879 0.2617 0.3145; 0.9778 0.7257 0.3036; 0.4814 0.7683 0.2983"}}, "notes_on_the_results": {"doubts": ["It lies on another cut of the crystal than the one that breaks the fewest bonds, on which it ended higher or left its phase. Like films may lie on either cut, and a difference between them can be mainly due to that.", "The bare film that its change counts from lies on another cut of the crystal, so that change includes rearranging the film from one cut to the other.", "The bare film that its change counts from is only metastable, 0.44 J/m² over one that has left the phase, in r²SCAN+rVV10."]}, "run_times": ["a crystal's r²SCAN+rVV10 relaxation in VASP, with steps from PET-MAD (12 atoms): 430 s on 8 vCPUs (AMD EPYC).", "a search of the faces with the learned potential PET-MAD, 8 runs (36 to 40 atoms): 110 to 389 s each on 16 vCPUs (AMD EPYC).", "a film's r²SCAN+rVV10 relaxation in VASP, with steps from PET-MAD, 16 runs (36 to 40 atoms): 285 to 1,076 s each on 16 vCPUs (AMD EPYC, Intel Xeon).", "relaxations with the learned potential PET-MAD, 11 runs (36 to 40 atoms): 19 to 92 s each on 8 vCPUs (AMD EPYC, Intel Xeon).", "a film's single points in VASP, in r²SCAN+rVV10, r²SCAN, PBEsol and the LDA, with Bader's charges by critic2, 2 runs (36 to 40 atoms): 463 to 494 s each on 16 vCPUs (AMD EPYC, Intel Xeon).", "a film's one-shot HSE06 single point in VASP, after one in r²SCAN+rVV10, 2 runs (36 to 40 atoms): 344 to 388 s each on 16 vCPUs (AMD EPYC).", "a film's HSE06 single point in VASP, after one in r²SCAN+rVV10, 2 runs (36 to 40 atoms): 1,395 to 3,050 s each on 32 vCPUs (AMD EPYC, Intel Xeon).", "a crystal's single points in VASP, in r²SCAN+rVV10, r²SCAN, PBEsol and the LDA, with Bader's charges by critic2, 2 runs (12 atoms): 212 to 257 s each on 8 vCPUs (AMD EPYC).", "a crystal's one-shot HSE06 single point in VASP, after one in r²SCAN+rVV10, 3 runs (12 atoms): 124 to 157 s each on 8 vCPUs (AMD EPYC).", "a crystal's HSE06 single point in VASP, after one in r²SCAN+rVV10 (12 atoms): 361 s on 16 vCPUs (AMD EPYC).", "a crystal's HSE06 single point in VASP, after one in r²SCAN+rVV10, 2 runs (12 atoms): 583 to 599 s each on 32 vCPUs (AMD EPYC).", "a crystal's r²SCAN+rVV10 relaxation in VASP, with steps from PET-MAD (12 atoms): 473 s on 16 vCPUs (AMD EPYC).", "a crystal's single points in VASP, in r²SCAN+rVV10, r²SCAN, PBEsol and the LDA, with Bader's charges by critic2 (12 atoms): 176 s on 16 vCPUs (AMD EPYC).", "a film's r²SCAN+rVV10 single point in VASP, as a triplet (36 atoms): 1,358 s on 16 vCPUs (AMD EPYC).", "a molecule's r²SCAN+rVV10 relaxation in VASP, and its single points in the other functionals (2 atoms): 239 s on 16 vCPUs (AMD EPYC)."]}